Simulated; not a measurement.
{"title": "Selective deposition: Ru(EtCp)₂ [bis(ethylcyclopentadienyl)ruthenium] on a layer of the inhibitor ethanedithiol [1,2-ethanedithiol] on bare Cu(111)", "layer": {"each_molecule_binds_by": "ethanedithiol → C₂H₅S₂* + ½ H₂", "molecules_in_the_full_cell": 9, "molecules_per_nm2": 6.1, "note": "The layer is taken as given here, whether or not it would form and last at a process's temperature."}, "notation": "A star marks what is bound to the surface, and an inhibitor's group is written as its formula in square brackets.", "series": [{"series": "Selective deposition: Ru(EtCp)₂ [bis(ethylcyclopentadienyl)ruthenium] on a layer of ethanedithiol [1,2-ethanedithiol] on each surface", "what_changes": "the surface"}, {"series": "Selective deposition: each precursor on a layer of ethanedithiol [1,2-ethanedithiol] on bare Cu(111)", "what_changes": "the precursor"}, {"series": "Selective deposition: Ru(EtCp)₂ [bis(ethylcyclopentadienyl)ruthenium] on a layer of each inhibitor on bare Cu(111)", "what_changes": "the inhibitor"}], "method": {"slab": "The slab was cut from the bulk crystal, with 4 atomic layers. The lowest 2 are held at the bulk's places. Its pattern was then repeated in a wider cell. Learned potentials proposed the layer's packing. For this record DFT relaxed all but the 54 held atoms of the slab's 189 (Cu₁₀₈C₁₈H₄₅S₁₈), in a periodic cell of 13.08 by 13.08 Å at 120° (1.48 nm²) that is 32.5 Å high. Those atoms and that height are the full layer's.", "dft": "Plane-wave PAW DFT, with a cutoff of 510 eV (around which the plane waves fade out), a 2×2 mesh of k-points shifted from Γ by 0.5 and 0.5 of a step, Gaussian smearing of 0.2 eV and a dipole correction. Each gas is one molecule in a box, at the same cutoff. Structures were converged on r²SCAN+rVV10's own forces, to 0.05 eV/Å, or at worst 0.1, unless a doubt says otherwise, by our optimiser, in which a learned potential only chooses the next point. Each energy is then a single point with a search for lower electronic states, magnetic ones included. The values in optB88-vdW and rev-vdW-DF2 are such single points on r²SCAN+rVV10's structures, and not those methods' own minima or saddles. The values on a finer k-mesh are single points on the same structures.", "search": "The structures were proposed by the potential PET-MAD (PET-MAD-S 1.6, learned from r²SCAN without spin), with D3(BJ) added. For binding, the whole precursor was dropped on the layer from up to 24 starts, and the lowest were briefly annealed with the layer. A reaction's own start counts as bound too, unless the potential's way in to it has a hump that would hinder it. A lower start behind such a hump is noted, or listed as a reaction if it binds by over 1.8 eV. Each search's energies count from the lowest, in DFT, of a few forms of the layer alone, among them any lower one that it had itself made. These reactions were searched, unless a note says otherwise: up to three sorts with the face itself, at the roomiest places that the layer leaves, and the likeliest of a few sorts of attack on the inhibitor. For each, the precursor was lowered into the layer from up to 24 starts, held with its bonds half made, and annealed. The lowest structures were climbed to saddles, or scanned along those bonds. Where the top was low, the precursor was also drawn back out by stages, to look for a higher point on its way in. DFT then converged the best path's top and its products, but didn't follow the path between them. A saddle has a negative curvature in DFT along the reacting bonds, and may have soft unstable motions besides. Where none was reached, the top is a structure that springs held, without the springs' energy, which can lie above or below the true saddle. Where the way in has a top too, the values are for the one whose free energy at 500 K is estimated to be higher, and each rate takes whichever is higher by its own method and temperature. A second learned potential also annealed some of the best structures, and its structure is used where DFT found that clearly lower. A lower pose or path, or another reaction altogether, may exist.", "states": "All of these are r²SCAN+rVV10's, unless a key names another method. An atom's number is its place in the cell, and a bonded neighbour is any atom within about 1.3 times the sum of the covalent radii, which at a saddle can be a mere contact. Energies count from the surface before the step, with any arriving gas far away. The dipole is the whole cell's, and is positive where its positive end is on top. The room above a site is the mean distance to the inhibitors' nearest heavy atom from points 1.5, 3 and 4.5 Å above it, each counted up to 6 Å. Positions are those of the precursor and the atoms that hold it, with the vacuum along +z.", "rates": "Rates are by transition-state theory, from each named method's energies on r²SCAN+rVV10's structures, with a value for each temperature. The spread is the range of the methods' logarithms. rev-vdW-DF2 and optB88-vdW are close kin, so their agreement shows little. Gases are ideal, with their translation, rigid rotation, symmetry number and spin. Estimated vibrations come from a rule of ours, which turns a gas's rigid motions into soft vibrations and is fitted to calculated ones, so their prefactors are only typical ones. On 919 calculated states, most of them outside that fit, it misses the free energy's thermal part by 12% on average (about 13-fold in a rate at 280 °C), and by far more with bulky ligands, so it's shifted to match a like calculated state where there is one. For a bulky precursor that is bonded or reacting on an insulator's layer, that shift instead comes from fits of ours to how tightly its structure is held, made on about 4,000 calculated states. With each face left out in turn, they miss those states' thermal part by 5% on average (about threefold in a rate at 250 °C). They're less sure in the most crowded states, and at a top that is no saddle. On a conductor's layer the same fits are used, and are less sure, since they were made on insulators. They're corrected there by half of their mean miss on the clean face, for that precursor or else for others. Every site is taken to cover 0.2 nm², to match the calculated one, to ignore its neighbours and to trap each molecule that strikes it while it's empty. Desorption follows from that by detailed balance. “At once” marks a constant over kT/h, about 10¹³ s⁻¹, where this theory fails and no spread is given. A reaction's rate is how fast an unreacted site is converted for good, if that were its only reaction. A product can fall back until its by-product leaves, or until a further step uses it up, which is assumed to take a second. Only the time that a site spends unreacted is counted, so a rate can exceed that step's. An H atom that splits off an arriving molecule on a metal is assumed not to return. The rate includes the wait for a molecule, so it can't exceed the collisions, and methods that all reach that limit may still differ on the barrier. Tunnelling, other conformers and a weakly bound molecule's free gliding are left out, so the spread isn't the whole error. These are single steps on an ideal face, and not rates of growth."}, "known_errors": ["This method's transition states missed our check against measurements: r²SCAN+rVV10 put 18 of 19, mostly of small molecules on silicon and metals, lower against the gas than experiments do, and was off by 0.38 eV on average (76% of their mean size, or 3.7 decades in a rate at 250 °C), and rev-vdW-DF2 by 0.30 eV (59%). A second check judged r²SCAN+rVV10's mean errors by pass marks that we fixed beforehand. Its measurements are mostly of small molecules, and its desorptions mostly of weakly bound ones, near 200 K. The 55 free-energy barriers to desorption from metals were 22% off, mostly too high, which passes, but is no better than guessing one value for all (rev-vdW-DF2 was 30% off, mostly too low, and misses). Without Au and Ag r²SCAN+rVV10's error is 32%, which would miss. The 31 on bare oxides and graphite were 18% off, which passes (rev-vdW-DF2 was 29% off, and misses). The 20 prefactors of desorption were 1.5 decades off, mostly too high, which only just passes, but is no better than guessing one value for all. The 16 free-energy barriers to a first reaction on metals were 26% off, mostly too low, which misses (rev-vdW-DF2 was 26% off, mostly too low, and misses). The 14 free-energy barriers to a layer's decomposition on metals were 51% off, mostly too high, which misses, and is no better than guessing one value for all (rev-vdW-DF2 was 50% off, and misses). The worst was four times too high, in a perfect layer that left its fragments no free site, and 3 more layers gave no value. The 10 chances that a precursor reacts at a collision were 4.2 decades off, too high in 8, which misses, and is no better than guessing one value for all (rev-vdW-DF2 was 4.0 decades off, too high in 8, and misses). About half of those references are our estimates from the dose that saturates a face, whereas the calculation is for its best site. The 12 chances that H₂ or CH₄ reacts at a collision with a metal were 1.6 decades off, too high in 12, which passes (rev-vdW-DF2 was 1.0 decades off, too high in 10, and passes). The 43 full layers' densities were 27% off, which misses. On metals the outcome was right for 42 of 43 molecules that react on heating, and 18 of 27 that leave whole, which misses. Another 5 of its slowest cases hadn't ended. No rate was checked for a precursor of Mo, Ru or Hf, on a native oxide, or for any precursor on a layer.", "The layer is one packing in a small periodic cell, on an ideal slab, and a missing molecule repeats in every cell. A real layer has a range of gaps, and boundaries and dirt, and can spread aside to make room. A co-reactant can also change it, as by hydrolysing a silane's remaining ligands. So these numbers don't say whether a real film grows. No barrier in a layer has been checked against a measurement.", "Forty cases on layers were searched again, from another seed and with twice the effort. In r²SCAN+rVV10, 76 bound states moved by 0.06 eV on average (5% of the binding), and three were lower by 0.2 to 0.9 eV. 126 reactions' tops moved by 0.15 eV (13% of their mean distance from the gas's level): 12 were lower by 0.2 to 1.3 eV, and 14 higher by 0.2 to 1.0. So the fastest rate at 250 °C moved over a hundredfold on 17 of 75 faces. Both searches share their potentials and their rules for sites, and can miss the same path.", "Outside the rates, energies are electronic ones, extrapolated to no smearing, with no zero-point, thermal or entropy terms and no spin–orbit coupling. They hold for this slab and coverage, and the slab's size wasn't varied for this case.", "These are calculated steps on ideal slabs, and no forecast of whether or where a film grows, even where the methods agree. A rule that we built on such steps called 22 of 50 published cases of selective deposition rightly (44%), where always saying “no selectivity” gets 25."], "on_the_full_layer": {"the_layer_alone": {"room_above_the_roomiest_site_Å": 1.9, "work_function_eV": 4.55, "dipole_e_Å": 0.32}, "binding": {"value": {"quantity": "adsorption energy of the whole precursor, which is negative where it binds", "eV": {"r²SCAN+rVV10": -0.74, "optB88-vdW": -0.88, "rev-vdW-DF2": -0.65, "r²SCAN+rVV10 on a finer k-mesh": -0.74}, "agreement": "The slab's 3 methods with dispersion agree on the sign, and span 0.23 eV, or 31% of r²SCAN+rVV10's value."}, "held_by": "no bond or hydrogen bond, going by distances", "shortest_distances_Å": {"its C to an inhibitor's H": 2.44}, "height_of_its_Ru_above_the_undisturbed_layer's_highest_heavy_atom_Å": 3.6, "bader_charge_of_the_bound_molecule_e": 0.0}, "reactions": [{"sort": "scission of its Ru–EtCp bond", "equation": "Ru(EtCp)₂ → Ru(EtCp)* + EtCp*"}, {"sort": "scission of one of its C–H bonds", "equation": "Ru(EtCp)₂ → C₁₄H₁₇Ru* + H*, by C–H scission"}, {"sort": "an attack at the inhibitor's own S–H", "equation": "[C₂H₄S₂]H* + Ru(EtCp)₂ → [C₂H₄S₂]Ru(EtCp)* + EtCpH", "outcome": "DFT converged a saddle, which in the learned potential leads from the whole precursor to the products. On the way in between the inhibitors, the potential found no hump that lay above both its own top of the reaction and a level 1.1 eV under the gas.", "values": [{"quantity": "energy of the saddle, from the layer and the gas apart", "eV": {"r²SCAN+rVV10": 1.04, "optB88-vdW": 0.77, "rev-vdW-DF2": 1.04, "r²SCAN+rVV10 on a finer k-mesh": 1.05}, "agreement": "The slab's 3 methods with dispersion agree on the sign, and span 0.27 eV, or 26% of r²SCAN+rVV10's value."}, {"quantity": "barrier, from the bound precursor to the saddle", "eV": {"r²SCAN+rVV10": 1.78, "optB88-vdW": 1.65, "rev-vdW-DF2": 1.69, "r²SCAN+rVV10 on a finer k-mesh": 1.79}, "agreement": "The slab's 3 methods with dispersion span 0.13 eV, or 7% of r²SCAN+rVV10's value."}, {"quantity": "reaction energy with all the products on the surface, from the layer and the gas apart", "eV": {"r²SCAN+rVV10": -0.2, "optB88-vdW": -0.43, "rev-vdW-DF2": -0.13, "r²SCAN+rVV10 on a finer k-mesh": -0.19}, "agreement": "The slab's 3 methods with dispersion agree on the sign, and span 0.30 eV, or 150% of r²SCAN+rVV10's value."}, {"quantity": "reaction energy with its last product in the gas, from the layer and the gas apart", "eV": {"r²SCAN+rVV10": 1.27, "optB88-vdW": 1.05, "rev-vdW-DF2": 1.22, "r²SCAN+rVV10 on a finer k-mesh": 1.27}, "agreement": "The slab's 3 methods with dispersion agree on the sign, and span 0.22 eV, or 17% of r²SCAN+rVV10's value."}], "states": [{"state": "the reaction's top", "energy_eV": 1.04, "lengths_Å": {"H131–C191": 1.63, "Ru190–S127": 2.39, "S127–H131": 1.49, "Ru190–C191": 3.14, "Ru190–C192": 3.1, "Ru190–C195": 2.41, "Ru190–C196": 2.13, "Ru190–C197": 2.5}, "height_of_its_Ru_above_the_undisturbed_layer's_highest_heavy_atom_Å": 2.0, "bonded_neighbours_Å": {"S127": "H131 1.49, C128 1.86, Ru190 2.39", "H131": "S127 1.49", "Ru190": "8 C at 2.13 to 2.50, S127 2.39", "C191": "H198 1.08, C192 1.40, C197 1.45"}, "bader_charges_e": {"S127": -0.26, "H131": 0.17, "Ru190": 0.66, "C191": -0.13}, "work_function_eV": 4.04, "dipole_e_Å": 0.73}, {"state": "the products on the surface", "energy_eV": -0.2, "lengths_Å": {"H131–C191": 1.09, "Ru190–S127": 2.45, "S127–H131": 2.58, "Ru190–C191": 2.82, "Ru190–C192": 2.4, "Ru190–C195": 2.2, "Ru190–C196": 2.11, "Ru190–C197": 2.2}, "height_of_its_Ru_above_the_undisturbed_layer's_highest_heavy_atom_Å": 2.1, "bonded_neighbours_Å": {"S127": "C128 1.83, Ru190 2.45", "H131": "C191 1.09", "Ru190": "9 C at 2.11 to 2.40, S127 2.45", "C191": "H131 1.09, H198 1.10, C197 1.51, C192 1.52"}, "bader_charges_e": {"S127": -0.41, "H131": 0.03, "Ru190": 0.75, "C191": 0.07}, "work_function_eV": 3.44, "dipole_e_Å": 1.23}, {"state": "the surface without what leaves", "energy_eV": 1.27, "lengths_Å": {"Ru190–S127": 2.23}, "height_of_its_Ru_above_the_undisturbed_layer's_highest_heavy_atom_Å": 1.0, "bonded_neighbours_Å": {"S127": "C128 1.83, Ru190 2.23", "Ru190": "C211 2.13, C212 2.13, C213 2.14, C207 2.16, C208 2.20, S127 2.23, S109 2.41"}, "bader_charges_e": {"S127": -0.4, "Ru190": 0.61}, "work_function_eV": 4.03, "dipole_e_Å": 0.74}], "positions_Å": {"the reaction's top": "S127 6.37 8.11 18.22; C128 6.35 6.92 16.80; H131 7.68 7.69 18.78; Ru190 5.31 7.25 20.18; C191 8.42 6.86 19.98; C192 8.26 7.99 20.81; C193 9.03 9.26 20.72; C194 8.68 10.31 21.76; C195 7.14 7.76 21.66; C196 6.73 6.39 21.51; C197 7.40 5.90 20.36; H198 9.28 6.65 19.36; H199 10.10 9.03 20.76; H200 8.88 9.69 19.72; H201 7.63 10.62 21.67; H202 9.29 11.20 21.62; H203 8.84 9.94 22.77; H204 6.86 8.41 22.48; H205 6.21 5.80 22.25; H206 7.35 4.88 20.03; C207 3.79 7.12 21.71; C208 3.52 8.30 20.92; C209 3.34 9.70 21.40; C210 4.38 10.17 22.40; C211 3.29 7.86 19.58; C212 3.45 6.43 19.52; C213 3.74 5.98 20.85; H214 4.00 7.11 22.76; H215 3.33 10.36 20.53; H216 2.34 9.77 21.85; H217 5.37 10.17 21.94; H218 4.42 9.53 23.28; H219 4.16 11.18 22.74; H220 3.07 8.53 18.77; H221 3.32 5.78 18.67; H222 3.90 4.95 21.14"}}], "rates": {"celsius": [150, 250, 350], "gas_pressure_Pa": 10, "log10_collisions_with_a_site_per_second": [4.2, 4.1, 4.1], "the_whole_molecule": {"vibrations": "estimated", "entropy_of_adsorption_J_per_mol_K_at_250_C_and_1_bar": -198, "desorption": {"log10_prefactor_per_second_at_250_C": 18.2, "arrhenius_activation_energy_eV_at_250_C": {"r²SCAN+rVV10": 0.63, "optB88-vdW": 0.77}, "log10_rate_constant_per_second": {"r²SCAN+rVV10": [10.7, 12.2, "at once"], "rev-vdW-DF2": [11.9, "at once", "at once"], "optB88-vdW": [9.1, 10.8, 12.0], "spread": [2.8, null, null]}}, "log10_share_of_sites_taken_if_it_did_not_react": {"r²SCAN+rVV10": [-6.5, -8.1, -9.0], "rev-vdW-DF2": [-7.7, -9.0, -9.8], "optB88-vdW": [-4.9, -6.7, -7.9], "spread": [2.8, 2.3, 1.9]}}, "reactions": [{"equation": "Ru(EtCp)₂ → Ru(EtCp)* + EtCp*"}, {"equation": "Ru(EtCp)₂ → C₁₄H₁₇Ru* + H*, by C–H scission"}, {"equation": "[C₂H₄S₂]H* + Ru(EtCp)₂ → [C₂H₄S₂]Ru(EtCp)* + EtCpH, where the inhibitor's group is in square brackets", "vibrations": "estimated", "over_its_transition_state_from_the_bound_molecule": {"log10_prefactor_per_second_at_250_C": 13.1, "arrhenius_activation_energy_eV_at_250_C": {"r²SCAN+rVV10": 1.7, "rev-vdW-DF2": 1.6, "optB88-vdW": 1.56}, "log10_rate_constant_per_second": {"r²SCAN+rVV10": [-7.1, -3.2, -0.6], "rev-vdW-DF2": [-6.0, -2.3, 0.2], "optB88-vdW": [-5.5, -1.9, 0.5], "spread": [1.6, 1.3, 1.1]}}, "log10_reverse_rate_constant_per_second": {"r²SCAN+rVV10": [-0.4, 2.1, 3.8], "rev-vdW-DF2": [0.3, 2.7, 4.3], "optB88-vdW": [0.1, 2.5, 4.1], "spread": [0.7, 0.6, 0.5]}, "desorption_of_its_by_product": {"log10_prefactor_per_second_at_250_C": 18.7, "arrhenius_activation_energy_eV_at_250_C": {"r²SCAN+rVV10": 1.34, "rev-vdW-DF2": 1.23, "optB88-vdW": 1.35}, "log10_rate_constant_per_second": {"r²SCAN+rVV10": [2.7, 5.8, 7.9], "rev-vdW-DF2": [4.1, 6.9, 8.8], "optB88-vdW": [2.6, 5.7, 7.8], "spread": [1.5, 1.2, 1.0]}}, "log10_chance_that_a_colliding_molecule_reacts_before_it_leaves": {"r²SCAN+rVV10": [-17.8, -15.4, -13.7], "rev-vdW-DF2": [-17.8, -15.4, -13.7], "optB88-vdW": [-14.5, -12.8, -11.5], "spread": [3.3, 2.6, 2.2]}, "log10_rate_per_site_per_second_if_it_were_the_only_reaction": {"r²SCAN+rVV10": [-13.6, -11.3, -9.6], "rev-vdW-DF2": [-13.6, -11.3, -9.6], "optB88-vdW": [-10.4, -8.6, -7.4], "spread": [3.2, 2.7, 2.2]}}]}}, "on_the_layer_with_one_molecule_missing": {"the_layer_alone": {"room_above_the_roomiest_site_Å": 3.0, "work_function_eV": 4.47, "dipole_e_Å": 0.38}, "binding": {"value": {"quantity": "adsorption energy of the whole precursor, which is negative where it binds", "eV": {"r²SCAN+rVV10": -0.83, "optB88-vdW": -1.05, "rev-vdW-DF2": -0.75, "r²SCAN+rVV10 on a finer k-mesh": -0.83}, "agreement": "The slab's 3 methods with dispersion agree on the sign, and span 0.30 eV, or 36% of r²SCAN+rVV10's value."}, "held_by": "no bond or hydrogen bond, going by distances", "shortest_distances_Å": {"its H to an inhibitor's S": 2.81}, "height_of_its_Ru_above_the_undisturbed_layer's_highest_heavy_atom_Å": 2.1, "bader_charge_of_the_bound_molecule_e": -0.01, "notes_on_the_results": {"doubts": ["The search met a form of the layer that lies 0.26 eV below the one that it was given, and its energies count from that."]}}, "reactions": [{"sort": "scission of its Ru–EtCp bond", "equation": "Ru(EtCp)₂ → Ru(EtCp)* + EtCp*"}, {"sort": "scission of one of its C–H bonds", "equation": "Ru(EtCp)₂ → C₁₄H₁₇Ru* + H*, by C–H scission", "outcome": "DFT converged a saddle, which in the learned potential leads from the whole precursor to the products.", "doubts": ["Some of these results are doubtful; see the notes after them."], "values": [{"quantity": "energy of the saddle, from the layer and the gas apart", "eV": {"r²SCAN+rVV10": 0.97, "optB88-vdW": 0.9, "rev-vdW-DF2": 1.17, "r²SCAN+rVV10 on a finer k-mesh": 1.0}, "agreement": "The slab's 3 methods with dispersion agree on the sign, and span 0.27 eV, or 28% of r²SCAN+rVV10's value."}, {"quantity": "barrier, from the bound precursor to the saddle", "eV": {"r²SCAN+rVV10": 1.81, "optB88-vdW": 1.95, "rev-vdW-DF2": 1.92, "r²SCAN+rVV10 on a finer k-mesh": 1.83}, "agreement": "The slab's 3 methods with dispersion span 0.14 eV, or 8% of r²SCAN+rVV10's value."}, {"quantity": "that top less the same reaction's on the clean face, each from its own reactants apart, in its own cell and at its own best site, which needn't be the same one", "eV": {"r²SCAN+rVV10": 1.02, "optB88-vdW": 0.73, "rev-vdW-DF2": 0.83}, "agreement": "The slab's 3 methods with dispersion agree on the sign, and span 0.29 eV, or 28% of r²SCAN+rVV10's value."}, {"quantity": "reaction energy with all the products on the surface, from the layer and the gas apart", "eV": {"r²SCAN+rVV10": 0.6, "optB88-vdW": 0.69, "rev-vdW-DF2": 0.95, "r²SCAN+rVV10 on a finer k-mesh": 0.64}, "agreement": "The slab's 3 methods with dispersion agree on the sign, and span 0.35 eV, or 58% of r²SCAN+rVV10's value."}], "states": [{"state": "the reaction's top", "energy_eV": 0.97, "lengths_Å": {"C185–H192": 1.86, "H192–Cu88": 1.62, "C185–Cu88": 2.25}, "height_of_its_Ru_above_the_undisturbed_layer's_highest_heavy_atom_Å": 1.0, "bonded_neighbours_Å": {"Cu88": "H192 1.62, C185 2.25, 9 Cu at 2.49 to 2.73", "C185": "H193 1.09, H194 1.09, C184 1.52, Cu88 2.25", "H192": "Cu88 1.62, Cu85 1.80"}, "bader_charges_e": {"Cu88": 0.2, "C185": -0.18, "H192": -0.15}, "work_function_eV": 4.14, "dipole_e_Å": 0.65}, {"state": "the products on the surface", "energy_eV": 0.6, "lengths_Å": {"C185–H192": 2.92, "H192–Cu88": 3.04, "C185–Cu88": 2.28}, "height_of_its_Ru_above_the_undisturbed_layer's_highest_heavy_atom_Å": 0.6, "bonded_neighbours_Å": {"Cu88": "C185 2.28, 9 Cu at 2.42 to 2.55", "C185": "H193 1.10, H194 1.11, C184 1.55, Cu88 2.28, Cu87 2.33, Cu92 2.36", "H192": "Cu85 1.67, Cu84 1.68, Cu87 1.71"}, "bader_charges_e": {"Cu88": 0.14, "C185": -0.34, "H192": -0.3}, "work_function_eV": 4.02, "dipole_e_Å": 0.75}], "positions_Å": {"the reaction's top": "Cu85 2.89 5.00 12.11; Cu88 5.04 3.79 12.43; Ru181 3.56 3.49 19.12; C182 4.14 2.20 17.45; C183 4.51 3.53 17.07; C184 4.19 4.16 15.73; C185 4.82 3.32 14.62; C186 5.42 4.01 18.08; C187 5.65 2.96 19.02; C188 4.86 1.84 18.63; H189 3.49 1.56 16.88; H190 3.11 4.21 15.59; H191 4.58 5.18 15.71; H192 3.65 3.85 13.27; H193 4.47 2.29 14.63; H194 5.92 3.34 14.65; H195 5.87 4.99 18.13; H196 6.31 3.01 19.87; H197 4.81 0.89 19.14; C198 3.14 3.66 21.24; C199 2.97 4.95 20.65; C200 3.67 6.20 21.09; C201 2.75 7.10 21.93; C202 1.91 4.84 19.69; C203 1.44 3.48 19.69; C204 2.21 2.76 20.65; H205 3.87 3.42 22.00; H206 4.55 5.92 21.67; H207 4.02 6.77 20.23; H208 2.38 6.57 22.81; H209 1.89 7.42 21.34; H210 3.28 7.99 22.26; H211 1.50 5.65 19.10; H212 0.63 3.08 19.12; H213 2.10 1.71 20.87"}, "notes_on_the_results": {"doubts": ["The search met a form of the layer that lies 0.26 eV below the one that it was given, and its energies count from that.", "The search moved inhibitors by up to 4.4 Å across the face, and the energies include that. No barrier to those moves was calculated, so the layer may block more than this shows."]}}, {"sort": "an attack at the inhibitor's own S–H", "equation": "[C₂H₄S₂]H* + Ru(EtCp)₂ → [C₂H₄S₂]Ru(EtCp)* + EtCpH"}], "rates": {"celsius": [150, 250, 350], "gas_pressure_Pa": 10, "log10_collisions_with_a_site_per_second": [4.2, 4.1, 4.1], "the_whole_molecule": {"vibrations": "estimated", "entropy_of_adsorption_J_per_mol_K_at_250_C_and_1_bar": -198, "desorption": {"log10_prefactor_per_second_at_250_C": 18.2, "arrhenius_activation_energy_eV_at_250_C": {"r²SCAN+rVV10": 0.72, "rev-vdW-DF2": 0.64, "optB88-vdW": 0.94}, "log10_rate_constant_per_second": {"r²SCAN+rVV10": [9.6, 11.3, 12.4], "rev-vdW-DF2": [10.6, 12.1, 13.1], "optB88-vdW": [7.1, 9.2, 10.7], "spread": [3.5, 2.9, 2.4]}}, "log10_share_of_sites_taken_if_it_did_not_react": {"r²SCAN+rVV10": [-5.5, -7.2, -8.3], "rev-vdW-DF2": [-6.4, -8.0, -9.0], "optB88-vdW": [-2.9, -5.1, -6.6], "spread": [3.5, 2.9, 2.4]}}, "reactions": [{"equation": "Ru(EtCp)₂ → Ru(EtCp)* + EtCp*"}, {"equation": "Ru(EtCp)₂ → C₁₄H₁₇Ru* + H*, by C–H scission", "note": "By r²SCAN+rVV10 at 150 °C its H could return within a second, so its rate holds only if that H is carried off.", "vibrations": "estimated", "over_its_transition_state_from_the_bound_molecule": {"log10_prefactor_per_second_at_250_C": 12.8, "arrhenius_activation_energy_eV_at_250_C": {"r²SCAN+rVV10": 1.63, "rev-vdW-DF2": 1.74, "optB88-vdW": 1.77}, "log10_rate_constant_per_second": {"r²SCAN+rVV10": [-6.6, -2.9, -0.4], "rev-vdW-DF2": [-7.9, -4.0, -1.3], "optB88-vdW": [-8.3, -4.3, -1.5], "spread": [1.7, 1.4, 1.1]}}, "log10_reverse_rate_constant_per_second": {"r²SCAN+rVV10": [9.2, 9.9, 10.5], "rev-vdW-DF2": [11.1, 11.5, 11.8], "optB88-vdW": [11.1, 11.5, 11.8], "spread": [1.9, 1.6, 1.3]}, "log10_chance_that_a_colliding_molecule_reacts_before_it_leaves": {"r²SCAN+rVV10": [-16.3, -14.2, -12.8], "rev-vdW-DF2": [-18.6, -16.1, -14.4], "optB88-vdW": [-15.4, -13.5, -12.2], "spread": [3.2, 2.6, 2.2]}, "log10_rate_per_site_per_second_if_it_were_the_only_reaction": {"r²SCAN+rVV10": [-12.1, -10.1, -8.7], "rev-vdW-DF2": [-14.4, -12.0, -10.3], "optB88-vdW": [-11.2, -9.4, -8.1], "spread": [3.2, 2.6, 2.2]}}, {"equation": "[C₂H₄S₂]H* + Ru(EtCp)₂ → [C₂H₄S₂]Ru(EtCp)* + EtCpH, where the inhibitor's group is in square brackets", "note": "By r²SCAN+rVV10 at 150 °C its product mostly falls back, so its rate rests on the assumed further step, and would be higher if that is quicker.", "vibrations": "estimated", "over_its_transition_state_from_the_bound_molecule": {"log10_prefactor_per_second_at_250_C": 13.8, "arrhenius_activation_energy_eV_at_250_C": {"r²SCAN+rVV10": 1.38, "rev-vdW-DF2": 1.3, "optB88-vdW": 1.21}, "log10_rate_constant_per_second": {"r²SCAN+rVV10": [-2.6, 0.5, 2.7], "rev-vdW-DF2": [-1.6, 1.3, 3.3], "optB88-vdW": [-0.6, 2.1, 4.0], "spread": [2.0, 1.6, 1.3]}}, "log10_reverse_rate_constant_per_second": {"r²SCAN+rVV10": [1.6, 3.8, 5.3], "rev-vdW-DF2": [2.1, 4.2, 5.7], "optB88-vdW": [2.7, 4.7, 6.1], "spread": [1.1, 0.9, 0.8]}, "desorption_of_its_by_product": {"log10_prefactor_per_second_at_250_C": 19.2, "arrhenius_activation_energy_eV_at_250_C": {"r²SCAN+rVV10": 1.99, "rev-vdW-DF2": 1.88, "optB88-vdW": 1.98}, "log10_rate_constant_per_second": {"r²SCAN+rVV10": [-4.5, 0.0, 3.1], "rev-vdW-DF2": [-3.2, 1.1, 4.0], "optB88-vdW": [-4.4, 0.2, 3.2], "spread": [1.3, 1.1, 0.9]}}, "log10_rate_of_first_reaching_its_product_per_site_per_second": {"r²SCAN+rVV10": [-8.1, -6.7, -5.6], "rev-vdW-DF2": [-8.1, -6.7, -5.7], "optB88-vdW": [-3.5, -3.0, -2.6], "spread": [4.6, 3.7, 3.1]}, "log10_rate_per_site_per_second_if_it_were_the_only_reaction": {"r²SCAN+rVV10": [-9.7, -10.1, -7.9], "rev-vdW-DF2": [-10.2, -9.8, -7.4], "optB88-vdW": [-6.2, -7.3, -5.4], "spread": [4.0, 2.8, 2.5]}}]}}, "run_times": ["annealing of the layer with the learned potential PET-MAD and D3(BJ), 2 runs (180 to 189 atoms): 658 to 1,718 s each on 16 vCPUs (Intel Xeon).", "search for the precursor's poses on the layer with the learned potential PET-MAD and D3(BJ), 2 runs (213 to 222 atoms): 840 to 986 s each on 16 vCPUs (AMD EPYC, Intel Xeon).", "search for the precursor's reaction in the layer with the learned potential PET-MAD and D3(BJ), 6 runs (213 to 222 atoms): 2,946 to 4,147 s each on 16 vCPUs (AMD EPYC, Intel Xeon).", "r²SCAN+rVV10 relaxation of a molecule in the DFT code, with the learned potential PET-MAD choosing the steps (33 atoms): 253 s on 16 vCPUs (AMD EPYC).", "r²SCAN+rVV10 single point of a molecule in the DFT code, with a search for lower electronic states, 2 runs (33 atoms): 33 to 35 s each on 16 vCPUs (AMD EPYC).", "r²SCAN+rVV10 relaxation, with the learned potential PET-MAD choosing the steps, 15 runs (180 to 222 atoms): 88 to 2,969 s each on 16 vCPUs (AMD EPYC, Intel Xeon).", "anneals by molecular dynamics, and relaxations with a learned potential, and not DFT, 6 runs (213 to 222 atoms): 146 to 214 s each on one shared H100.", "r²SCAN+rVV10 single point, with a search for lower electronic states, 14 runs (180 to 222 atoms): 1,390 to 8,787 s each on 16 vCPUs (AMD EPYC, Intel Xeon).", "a run of the DFT code that needed more memory, 3 runs (196 to 222 atoms): 916 to 2,890 s each on 16 vCPUs (AMD EPYC, Intel Xeon).", "r²SCAN+rVV10 single point, with a search for lower electronic states, 4 runs (222 atoms): 1,516 to 2,828 s each on 32 vCPUs (AMD EPYC, Intel Xeon).", "r²SCAN+rVV10 held relaxation, with the learned potential PET-MAD choosing the steps, 3 runs (213 to 222 atoms): 807 to 1,978 s each on 16 vCPUs (Intel Xeon).", "r²SCAN+rVV10 search for a saddle in the DFT code, with the learned potential PET-MAD choosing the steps, 6 runs (213 to 222 atoms): 1,032 to 7,268 s each on 16 vCPUs (Intel Xeon).", "r²SCAN+rVV10 relaxation of a molecule in the DFT code, with the learned potential PET-MAD choosing the steps (17 atoms): 179 s on 8 vCPUs (Intel Xeon).", "r²SCAN+rVV10 single point of a molecule in the DFT code, with a search for lower electronic states, 2 runs (17 atoms): 159 to 286 s each on 8 vCPUs (Intel Xeon).", "rev-vdW-DF2 single point, with a search for lower electronic states, 14 runs (180 to 222 atoms): 992 to 3,383 s each on 16 vCPUs (AMD EPYC, Intel Xeon).", "optB88-vdW single point, with a search for lower electronic states, 14 runs (180 to 222 atoms): 921 to 5,315 s each on 16 vCPUs (AMD EPYC, Intel Xeon).", "r²SCAN+rVV10 single point, with a search for lower electronic states, 12 runs (180 to 222 atoms): 845 to 5,466 s each on 60 vCPUs (AMD EPYC, Intel Xeon).", "rev-vdW-DF2 single point of a molecule in the DFT code, with a search for lower electronic states (33 atoms): 31 s on 16 vCPUs (Intel Xeon).", "optB88-vdW single point of a molecule in the DFT code, with a search for lower electronic states (33 atoms): 23 s on 16 vCPUs (AMD EPYC).", "a run of the DFT code that needed more memory, 3 runs (222 atoms): 1,715 to 3,280 s each on 60 vCPUs (Intel Xeon).", "rev-vdW-DF2 single point of a molecule in the DFT code, with a search for lower electronic states (17 atoms): 34 s on 8 vCPUs (Intel Xeon).", "optB88-vdW single point of a molecule in the DFT code, with a search for lower electronic states (17 atoms): 35 s on 8 vCPUs (Intel Xeon).", "rev-vdW-DF2 single point, with a search for lower electronic states (196 atoms): 485 s on 32 vCPUs (AMD EPYC).", "optB88-vdW single point, with a search for lower electronic states (196 atoms): 967 s on 32 vCPUs (Intel Xeon)."]}